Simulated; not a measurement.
{"formula": "Pb4Bi2Te7", "space_group": "R-3m", "property": "orbital make-up of the electronic states", "method": {"name": "r²SCAN+rVV10, with Löwdin's projections of the states", "program": "our DFT code", "known_error": "In our tests on 61 crystals, our DFT code and VASP agreed within 0.05 eV on a centre and 1 point on a share nine times in ten, but another choice of orbitals often changes a share by 10 to 60% of itself, and typically moves a centre by 0.1 eV, or by 0.3 for an early metal's d and 0.7 for a metal's p."}, "notes": ["Our DFT code projects the states on free atoms' orbitals, made orthogonal by Löwdin's method, and our own script averages over energy, so counts and shares are approximate.", "A shell's centre is the mean energy of the middle 80% of its filled states, over all its element's atoms, and its marks are the means around their 10% and 90% points. Its count includes its share of the bonds, so a formally empty shell has one too.", "Energies are from the valence-band top, and states are counted down to −17 eV. A shell may have gaps between its marks, so its centre is a mean and needn't be a level. Weight in a distant band can pull a mark far out, and the centre too.", "The shares of the highest filled and the lowest empty state are means over any states that are degenerate with them. Those within 0.3 eV can differ, since a flatter band nearby can outweigh that state.", "The rest of the states lies in shells that aren't named, such as most elements' outer s, or in no orbital, as between the atoms.", "These states are calculated without spin–orbit coupling, which would split Bi 6p, Pb 6p and Te 5p, and could mix or swap the make-up of the band edges.", "The remaining notes are on the crystal's structure and ground state.", "Without spin–orbit coupling, the gap in r²SCAN+rVV10 of a compound of Pb, Bi or Po can be far wider than the real one, as it is in PbTe and Bi₂Te₃.", "With spin–orbit coupling a gap in r²SCAN+rVV10 is usually too narrow, so it needn't be nearer the real one than the gap without."], "structure": {"cell": {"a": 4.51, "c": 76.438}, "sites": [["Pb", "6c", 0, 0, 0.0751], ["Pb", "6c", 0, 0, 0.3083], ["Bi", "6c", 0, 0, 0.4595], ["Te", "3a", 0, 0, 0], ["Te", "6c", 0, 0, 0.1476], ["Te", "6c", 0, 0, 0.2333], ["Te", "6c", 0, 0, 0.3833]], "relaxed_in": "r²SCAN+rVV10", "starting_structure": "a calculated one, made by putting other elements into a structure from the Materials Project or the Crystallography Open Database and relaxing it with the learned potential PET-OMat"}, "values": {"filled_shells": {"Pb 6s": {"electrons_per_atom": 1.9, "centre_eV": -7.67, "lower_mark_eV": -10.2, "upper_mark_eV": -2.2}, "Pb 6p": {"electrons_per_atom": 1.8, "centre_eV": null, "lower_mark_eV": null, "upper_mark_eV": -1.3}, "Bi 6s": {"electrons_per_atom": 2.0, "centre_eV": -10.88, "lower_mark_eV": -12.8, "upper_mark_eV": -5.0}, "Bi 6p": {"electrons_per_atom": 2.6, "centre_eV": null, "lower_mark_eV": null, "upper_mark_eV": -1.7}, "Te 5s": {"electrons_per_atom": 1.8, "centre_eV": -10.76, "lower_mark_eV": -12.1, "upper_mark_eV": -7.5}, "Te 5p": {"electrons_per_atom": 4.4, "centre_eV": -2.18, "lower_mark_eV": -5.0, "upper_mark_eV": -0.7}}, "shares_within_0.3_eV_of_the_valence_band_top_percent": {"Te 5p": 77, "Pb 6s": 10, "Bi 6p": 4, "Bi 6s": 3, "Pb 6p": 3, "Te 5s": 2, "the rest": 2}, "shares_within_0.3_eV_of_the_conduction_band_bottom_percent": {"Bi 6p": 47, "Pb 6p": 21, "Te 5p": 16, "Te 5s": 11, "Pb 6s": 1, "the rest": 3}, "shares_of_the_highest_filled_state_percent": {"Te 5p": 76, "Pb 6s": 14, "Bi 6s": 5, "Pb 6p": 2, "Te 5s": 1, "the rest": 2}, "shares_of_the_lowest_empty_state_percent": {"Bi 6p": 39, "Pb 6p": 27, "Te 5s": 19, "Te 5p": 10, "Pb 6s": 2, "the rest": 4}}, "ground_state": {"method": "r²SCAN+rVV10", "program": "our DFT code", "energy_above_hull_meV_per_atom": 6, "magnetic_order": "none"}, "notes_on_the_results": {"notes": ["Part of Pb 6p lies far down, among the s bands, which pull its lower mark down to −10.5 eV, and can pull its centre too, which comes out at −3.45 eV, so neither is given as a value.", "Part of Bi 6p lies far down, among the s bands, which pull its lower mark down to −8.7 eV, and can pull its centre too, which comes out at −3.48 eV, so neither is given as a value."]}, "run_times": {"this_property": ["Our DFT code, r²SCAN+rVV10 single point with density of states (13 atoms, 8×8×8 k-mesh, 14×14×14 k-mesh for the density of states): 2.4 min on 16 vCPUs (Intel Xeon)."]}}